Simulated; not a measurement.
{"material": "Pm-3n Nb₃Sn(100) on Pnnm CuSe₂(010)", "family": "joints between two conductors", "design": {"substrate": "CuSe2", "film": "Nb3Sn", "fit": 1}, "method": "One abrupt interface between two stoichiometric slabs in vacuum, at 0 K, with the film strained to the substrate. Indices are on the axes of each space group's standard setting. Each crystal was relaxed beforehand in r²SCAN+rVV10 in VASP. The learned potential PET-MAD ranked its faces and endings, and with D3 chose the arrangement, and but for magnetic metals and some other magnets set the film's thinning and inner displacements and each slab's far face, which DFT holds as they are. r²SCAN+rVV10 in our DFT code (PAW, 480 eV, dipole correction) relaxed up to 6 Å on each side of the interface, and the same atoms of each slab alone, for up to three pairs of endings. The values are those of the pair with the highest work of separation less the cost of its two cuts, which is the potential's less what the bare slabs gain in DFT.", "check_against_measurements": {"summary": "The works were compared with published values for 30 pairs. The 6 pairs of solid elements, whose values rest on estimated surface energies, were 0.27 J/m² off (root mean square), but the 24 of a metal on a carbide, nitride or boride, mostly measured as liquid drops and then raised by 28% (the median by which the solid metals' calculated surface energies exceed their liquids' measured surface tensions), were 1.3 J/m² too high on average, and their differences hardly beat predicting none (1.15 against 1.26 J/m²). The work functions of 41 faces, nearly all of elements, were 0.31 eV off, and 0.11 eV too low on average. Works between other compounds, and the distance, are unchecked. About a fifth of the library was added after this comparison: most of its magnets, ordered alloys and semimetals, every crystal of over 24 atoms, and those with Pr, Nd or a noble gas.", "properties": {"work of separation": {"bar": "missed, with an error in a change of 1.18 J/m², against a bar of 0.45 and 1.44 for predicting no change", "least_change_taken_as_resolved": "1.45 J/m²"}, "contact potential": {"bar": "missed, with an error in a change of 0.41 eV, against a bar of 0.30 and 0.82 for predicting no change", "least_change_taken_as_resolved": "0.45 eV"}}}, "warnings": ["Nothing tests how far the two crystals would react in time, or whether this interface could be grown. Other faces, endings or oxygen contents can give very different values."], "caution": "Some of these results are doubtful; see the notes after them.", "substrate": {"formula": "CuSe2", "space_group": "Pnnm", "lattice_lengths_A": [5.006, 6.195, 3.737], "face": "(010)", "cells_in_the_ending": 1, "outer_planes_before_relaxing": "Se, Cu at 0.7 Å, Se at 1.4 Å", "on_the_relaxed_bare_face": "each element's outermost atom lies at a depth of 0.0 Å for Se and 0.9 Å for Cu", "bare_work_function_eV": 5.24}, "film": {"formula": "Nb3Sn", "space_group": "Pm-3n", "lattice_lengths_A": [5.291, 5.291, 5.291], "face": "(100)", "cells_in_the_ending": 1, "outer_planes_before_relaxing": "Nb, Nb₂Sn at 1.3 Å, Nb at 2.6 Å", "on_the_relaxed_bare_face": "each element's outermost atom lies at a depth of 0.0 Å for Nb and 1.0 Å for Sn", "note": "The lattice lengths are the unstrained crystal's, and the bare levels the strained film's.", "bare_work_function_eV": 3.68}, "fit": "4 cells of Nb₃Sn(100) on 6 of CuSe₂(010), with [011] along [001], in 112.2 Å² and 152 atoms; the film is strained by +0.4% and −0.1% in the plane and +0.0% along its normal", "values": {"work_of_separation_J_per_m2": 3.31, "shortest_distance_across_A": 2.46, "contact_potential_eV": -1.57}, "standard_errors": {}, "definitions": {"work_of_separation_J_per_m2": "The energy to part the interface into two relaxed slabs, with the film still strained.", "shortest_distance_across_A": "The shortest distance between an atom of the substrate and one of the film.", "contact_potential_eV": "The film's work function less the substrate's, on the bare faces that join."}, "search": ["the learned potential PET-MAD, with D3's dispersion, relaxed 32 placings of 2 pairs of endings, and has a work of separation of 3.45 J/m² for this one", "CuSe₂ ends, before relaxing and in one cell of its face, in Se, Cu at 0.7 Å, Se at 1.4 Å", "Nb₃Sn ends, before relaxing and in one cell of its face, in Nb, Nb₂Sn at 1.3 Å, Nb at 2.6 Å"], "other_endings": ["in the same DFT with Nb₃Sn ending in Nb₂Sn, Nb at 1.3 Å, Nb₂Sn at 2.6 Å, which ranks 0.97 J/m² behind: contact potential −1.03 eV and work of separation 2.37 J/m², with a bare work function of 4.22 eV for Nb₃Sn and Nb–Se nearest across (its joined cell's furthest atom, of Se, moved 2.04 Å; less sure, for a rearranged joined cell, the start of a reaction or of mixing and a slab that may have changed form)"], "bonding": "shortest distance across 2.46 Å (Nb–Se, the film's atom first); contacts within 1.17 times their covalent radii and 0.7 Å of both atoms' shortest: Nb–Se 24.9 per nm² at 2.46–2.95 Å, Sn–Cu 0.9 per nm² at 2.62 Å, Nb–Cu 6.2 per nm² at 2.76–3.05 Å, Sn–Se 0.9 per nm² at 2.85 Å", "structure": {"cell_A": [[7.474, 0.0, 0.0], [0.0, 15.018, 0.0], [0.0, 0.0, 38.4]], "symbols": "Se Cu Se Se Cu Se Se Cu Se Se Cu Se Se Cu Se Se Cu Se Se Cu Se Se Cu Se Se Cu Se Se Cu Se Se Cu Se Se Cu Se Se Cu Se Se Cu Se Se Cu Se Se Cu Se Se Cu Se Se Cu Se Se Cu Se Se Cu Se Se Cu Se Se Cu Se Se Cu Se Se Cu Se Nb Nb Sn Nb Nb Nb Sn Nb Nb Nb Sn Nb Nb Nb Sn Nb Nb Nb Sn Nb Nb Nb Sn Nb Nb Nb Sn Nb Nb Nb Sn Nb Nb Nb Sn Nb Nb Nb Sn Nb Nb Nb Sn Nb Nb Nb Sn Nb Nb Nb Sn Nb Nb Nb Sn Nb Nb Nb Sn Nb Nb Nb Sn Nb Nb Nb Sn Nb Nb Nb Sn Nb Nb Nb Sn Nb Nb Nb Sn Nb", "substrate_atoms": 72, "positions_from_the_learned_potential_A": [[7.47, 3.91, 7.08], [1.86, 2.55, 7.99], [7.47, 0.89, 8.35], [1.86, 3.47, 10.27], [7.47, 0.02, 10.9], [1.86, 1.56, 11.63], [7.45, 4.08, 13.37], [1.91, 2.54, 13.94], [0.08, 1.08, 14.74], [1.66, 3.45, 16.97], [0.39, 14.47, 16.36], [3.03, 0.96, 18.53], [7.47, 8.92, 7.08], [1.86, 7.56, 7.99], [7.47, 5.89, 8.35], [1.86, 8.47, 10.27], [7.47, 5.03, 10.9], [1.86, 6.57, 11.63], [7.41, 9.04, 13.39], [1.89, 7.54, 14.07], [7.32, 5.95, 14.8], [1.92, 8.64, 16.31], [7.03, 4.51, 16.62], [2.23, 7.03, 18.15], [7.47, 13.93, 7.08], [1.86, 12.56, 7.99], [7.47, 10.9, 8.35], [1.86, 13.48, 10.27], [7.47, 10.03, 10.9], [1.86, 11.57, 11.63], [0.04, 14.13, 13.35], [1.85, 12.51, 14.07], [7.43, 10.96, 14.8], [1.96, 12.83, 16.84], [7.44, 9.82, 16.9], [1.2, 10.27, 19.14], [3.73, 3.91, 7.08], [5.6, 2.55, 7.99], [3.73, 0.89, 8.35], [5.6, 3.47, 10.27], [3.73, 0.02, 10.9], [5.6, 1.56, 11.63], [3.76, 4.12, 13.49], [5.62, 2.47, 13.92], [3.74, 1.05, 14.76], [5.42, 3.15, 17.96], [3.54, 14.63, 16.64], [7.26, 0.16, 18.61], [3.73, 8.92, 7.08], [5.6, 7.56, 7.99], [3.73, 5.89, 8.35], [5.6, 8.47, 10.27], [3.73, 5.03, 10.9], [5.6, 6.57, 11.63], [3.8, 9.11, 13.32], [5.52, 7.46, 14.0], [3.72, 6.01, 14.87], [5.51, 8.46, 17.14], [3.34, 4.5, 18.33], [6.68, 5.93, 18.55], [3.73, 13.93, 7.08], [5.6, 12.56, 7.99], [3.73, 10.9, 8.35], [5.6, 13.48, 10.27], [3.73, 10.03, 10.9], [5.6, 11.57, 11.63], [3.72, 14.13, 13.38], [5.64, 12.58, 13.96], [3.81, 11.04, 14.67], [5.68, 13.5, 16.48], [3.78, 10.02, 16.8], [4.77, 11.5, 18.52], [7.12, 6.22, 31.02], [1.62, 8.2, 31.02], [2.5, 5.33, 31.32], [0.63, 3.45, 30.0], [1.56, 6.27, 28.63], [3.43, 4.38, 28.63], [6.24, 5.33, 28.48], [0.63, 3.45, 27.27], [7.17, 6.27, 25.94], [1.57, 8.14, 25.94], [2.5, 5.33, 25.94], [0.64, 3.45, 24.61], [1.58, 6.28, 23.3], [3.42, 4.38, 23.26], [6.21, 5.3, 23.34], [0.63, 3.44, 21.87], [7.23, 6.31, 20.93], [1.67, 8.1, 20.57], [2.49, 5.29, 20.66], [0.3, 3.58, 19.09], [7.12, 13.73, 31.02], [1.62, 0.69, 31.02], [2.5, 12.84, 31.32], [0.63, 10.96, 30.0], [1.56, 13.78, 28.63], [3.43, 11.89, 28.63], [6.24, 12.84, 28.48], [0.63, 10.96, 27.27], [7.17, 13.78, 25.94], [1.57, 0.63, 25.94], [2.5, 12.84, 25.94], [0.65, 10.94, 24.6], [1.59, 13.79, 23.29], [3.41, 11.89, 23.27], [6.26, 12.83, 23.42], [0.62, 10.99, 21.69], [7.15, 13.82, 20.89], [1.52, 0.7, 20.65], [2.48, 12.93, 20.65], [7.32, 12.51, 18.35], [3.38, 9.97, 31.02], [5.36, 11.95, 31.02], [6.24, 9.08, 31.32], [4.37, 7.21, 30.0], [5.3, 10.03, 28.63], [7.17, 8.14, 28.63], [2.5, 9.08, 28.48], [4.37, 7.21, 27.27], [3.43, 10.03, 25.94], [5.31, 11.9, 25.94], [6.24, 9.08, 25.94], [4.36, 7.22, 24.62], [5.28, 10.01, 23.29], [7.18, 8.15, 23.3], [2.48, 9.1, 23.25], [4.35, 7.21, 21.91], [3.48, 10.03, 20.62], [5.31, 11.89, 20.96], [6.21, 9.03, 20.71], [4.53, 7.24, 19.16], [3.38, 2.46, 31.02], [5.36, 4.44, 31.02], [6.24, 1.57, 31.32], [4.37, 14.72, 30.0], [5.3, 2.52, 28.63], [7.17, 0.63, 28.63], [2.5, 1.57, 28.48], [4.37, 14.72, 27.27], [3.43, 2.52, 25.94], [5.31, 4.39, 25.94], [6.24, 1.57, 25.94], [4.35, 14.73, 24.62], [5.26, 2.55, 23.35], [7.17, 0.64, 23.31], [2.5, 1.58, 23.28], [4.37, 14.69, 21.93], [3.41, 2.51, 20.6], [5.3, 4.45, 20.54], [6.15, 1.64, 20.82], [4.81, 14.2, 19.15]], "relaxed_positions_A": [[7.47, 3.91, 7.08], [1.86, 2.55, 7.99], [7.47, 0.89, 8.35], [1.86, 3.47, 10.27], [7.47, 0.02, 10.9], [1.86, 1.56, 11.63], [7.44, 4.03, 13.43], [1.89, 2.53, 13.92], [0.08, 1.06, 14.78], [1.72, 3.52, 17.04], [0.41, 14.44, 16.4], [3.03, 0.99, 18.52], [7.47, 8.92, 7.08], [1.86, 7.56, 7.99], [7.47, 5.89, 8.35], [1.86, 8.47, 10.27], [7.47, 5.03, 10.9], [1.86, 6.57, 11.63], [7.39, 9.04, 13.44], [1.89, 7.56, 14.04], [7.35, 5.97, 14.78], [1.85, 8.63, 16.32], [7.09, 4.57, 16.61], [2.22, 7.05, 18.18], [7.47, 13.93, 7.08], [1.86, 12.56, 7.99], [7.47, 10.9, 8.35], [1.86, 13.48, 10.27], [7.47, 10.03, 10.9], [1.86, 11.57, 11.63], [0.03, 14.09, 13.41], [1.85, 12.49, 13.98], [7.41, 10.97, 14.82], [1.94, 12.76, 16.93], [7.41, 9.86, 16.96], [1.2, 10.23, 19.16], [3.73, 3.91, 7.08], [5.6, 2.55, 7.99], [3.73, 0.89, 8.35], [5.6, 3.47, 10.27], [3.73, 0.02, 10.9], [5.6, 1.56, 11.63], [3.76, 4.11, 13.56], [5.61, 2.46, 13.93], [3.72, 1.06, 14.77], [5.42, 3.18, 17.91], [3.39, 14.62, 16.61], [7.28, 0.22, 18.67], [3.73, 8.92, 7.08], [5.6, 7.56, 7.99], [3.73, 5.89, 8.35], [5.6, 8.47, 10.27], [3.73, 5.03, 10.9], [5.6, 6.57, 11.63], [3.79, 9.11, 13.35], [5.52, 7.46, 13.96], [3.72, 6.04, 14.88], [5.44, 8.52, 17.17], [3.44, 4.52, 18.4], [6.7, 5.94, 18.57], [3.73, 13.93, 7.08], [5.6, 12.56, 7.99], [3.73, 10.9, 8.35], [5.6, 13.48, 10.27], [3.73, 10.03, 10.9], [5.6, 11.57, 11.63], [3.72, 14.11, 13.42], [5.63, 12.58, 13.93], [3.8, 11.07, 14.67], [5.63, 13.57, 16.63], [3.69, 10.08, 16.82], [4.72, 11.53, 18.56], [7.14, 6.2, 31.07], [1.64, 8.18, 31.08], [2.52, 5.31, 31.38], [0.65, 3.43, 30.05], [1.58, 6.26, 28.68], [3.45, 4.37, 28.68], [6.25, 5.31, 28.54], [0.65, 3.43, 27.33], [7.19, 6.25, 26.0], [1.58, 8.12, 26.0], [2.52, 5.31, 26.0], [0.65, 3.44, 24.66], [1.59, 6.28, 23.34], [3.43, 4.36, 23.33], [6.22, 5.28, 23.38], [0.66, 3.42, 21.89], [7.25, 6.26, 20.94], [1.68, 8.07, 20.6], [2.52, 5.28, 20.72], [0.28, 3.56, 19.09], [7.14, 13.71, 31.07], [1.64, 0.67, 31.08], [2.52, 12.82, 31.38], [0.65, 10.94, 30.05], [1.58, 13.77, 28.68], [3.45, 11.87, 28.68], [6.25, 12.82, 28.54], [0.65, 10.94, 27.33], [7.19, 13.76, 26.0], [1.58, 0.61, 26.0], [2.52, 12.82, 26.0], [0.66, 10.93, 24.64], [1.6, 13.79, 23.38], [3.41, 11.84, 23.34], [6.25, 12.81, 23.46], [0.61, 10.96, 21.69], [7.15, 13.79, 20.9], [1.56, 0.66, 20.71], [2.5, 12.92, 20.77], [7.3, 12.48, 18.39], [3.4, 9.96, 31.07], [5.37, 11.93, 31.08], [6.25, 9.06, 31.38], [4.38, 7.19, 30.05], [5.31, 10.01, 28.68], [7.19, 8.12, 28.68], [2.51, 9.07, 28.54], [4.38, 7.19, 27.33], [3.45, 10.01, 26.0], [5.32, 11.88, 26.0], [6.25, 9.07, 26.0], [4.38, 7.2, 24.67], [5.31, 9.99, 23.38], [7.18, 8.11, 23.39], [2.49, 9.07, 23.31], [4.35, 7.18, 21.97], [3.47, 10.01, 20.68], [5.34, 11.82, 20.97], [6.19, 8.99, 20.8], [4.54, 7.21, 19.14], [3.4, 2.45, 31.07], [5.37, 4.43, 31.08], [6.25, 1.56, 31.38], [4.38, 14.7, 30.05], [5.31, 2.5, 28.68], [7.19, 0.61, 28.68], [2.51, 1.56, 28.54], [4.38, 14.7, 27.33], [3.45, 2.5, 26.0], [5.32, 4.37, 26.0], [6.25, 1.56, 26.0], [4.37, 14.72, 24.68], [5.29, 2.53, 23.41], [7.18, 0.59, 23.34], [2.52, 1.56, 23.34], [4.4, 14.67, 21.96], [3.41, 2.49, 20.67], [5.31, 4.42, 20.59], [6.16, 1.63, 20.88], [4.75, 14.27, 19.14]], "largest_force_eV_per_A": 0.059}, "notes_on_the_results": {"warnings": ["The joined cell has rearranged, moving an atom of Se in CuSe₂ by 2.3 Å and an atom of Nb in Nb₃Sn by 2.0 Å, and another search could end elsewhere.", "The crystals have begun to react or mix, and the values include that. These atoms have lost at least half of their shortest bonds to their own crystal, and are bonded to the other: 4 Se of CuSe₂ (from Cu to Nb) and 3 Se of CuSe₂ (from Se to Nb)."]}, "run_times": ["structure search with the learned potential PET-MAD and D3 (152 atoms): 377 s on 16 vCPUs (AMD EPYC).", "r²SCAN+rVV10 relaxation of a slab in our DFT code, 5 runs (72 to 152 atoms): 130 to 742 s each on 16 vCPUs (AMD EPYC, Intel Xeon).", "r²SCAN+rVV10 single point of a slab in our DFT code, 5 runs (72 to 152 atoms): 123 to 681 s each on 16 vCPUs (Intel Xeon)."]}